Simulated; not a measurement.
{"formula": "MgIr3Si7", "space_group": "R-3c", "property": "surface energy and work function", "of": {"face": "(1 0 -1 1)", "termination": "half a plane of IrSi, with Si at 0.47 Å, Si at 0.62 Å, IrSi at 1.12 Å and Mg at 1.55 Å beneath it as cut"}, "method": {"name": "r²SCAN on a slab", "program": "dft", "known_error": "In our r²SCAN tests, work functions were 0.2 eV too low on average and up to 0.7 (37 faces of 16 crystals), and five elements' mean surface energies within 21% of measurement; compounds' are untested."}, "notes": ["The surface stress is rough: in our test on one face of a metal, it went from 0.8 to 1.9 N/m with the mesh and the thickness.", "The cut leaves half of one plane on each side, and a face that ends in a whole plane can have very different values.", "The cut breaks 15.2 Ir–Si (2.42 to 2.50 Å), 11.4 Mg–Si (3.10 to 3.16 Å), 7.6 Si–Si (2.55 Å) and 5.7 Mg–Ir (3.04 Å) bonds per nm², for the two new faces together.", "The slab is bare and stoichiometric. A learned potential (PET-OMat) chose its cut and starting positions, from which r²SCAN relaxed it. A reconstruction may have been missed, and no other thickness was tried.", "The values leave out spin–orbit coupling."], "caution": "Some of these results are doubtful; see the notes after them.", "structure": {"cell": {"a": 7.533, "c": 19.867}, "sites": [["Mg", "6b", 0, 0, 0], ["Ir", "18e", 0.3242, 0, 0.25], ["Si", "6a", 0, 0, 0.25], ["Si", "36f", 0.0121, 0.2009, 0.1373]], "relaxed_in": "r²SCAN", "starting_structure": "a measured one from the Crystallography Open Database", "slab": {"atoms": 88, "thickness_A": 12.4, "surface_cell": {"a": 7.53, "b": 13.94, "gamma": 90.0}}}, "values": {"surface_energy_J_per_m2": 1.78, "work_function_eV": 4.57, "tensile_surface_stress_averaged_over_directions_N_per_m": 1.2, "outer_atoms_move_out_from_slab_middle_A": {"Ir": -0.45, "Si": -0.03}}, "ground_state": {"method": "r²SCAN", "program": "dft", "energy_above_hull_meV_per_atom": 1, "magnetic_order": "none"}, "notes_on_the_results": {"notes": ["Relaxing forms new Ir–Si bonds of 2.49 Å in place of severed ones.", "It moves Si atoms by up to 1.0 Å, so the values are of a face that has rearranged, and may no longer end as it was cut.", "Another cut of this face gives 1.65 J/m², as the mean of its two sides.", "Another cut of this face gives 1.7 J/m², as the mean of its two sides."]}, "run_times": {"this_property": ["The learned potential PET-OMat, first guess at the structure, which DFT may not use (22 atoms): 40 s on 4 vCPUs (AMD EPYC).", "The learned potential PET-OMat, screening and relaxations of candidate slabs, 3 runs (at most 112 atoms): from 2.7 min (1 face) to 5.4 min (14 faces) on 16 vCPUs (AMD EPYC), summing to 11 min.", "r²SCAN relaxation in a fixed cell, 6 runs (cell with vacuum): from 30 s (44 atoms, 25 k-points, 5 steps) to 6.3 min (88 atoms, 15 k-points, 12 steps) on 16 vCPUs (AMD EPYC), summing to 19 min.", "r²SCAN single point, 11 runs: from 36 s (44 atoms, 64 k-points, cell with vacuum) to 5.2 min (88 atoms, 32 k-points, cell with vacuum) on 16 vCPUs (AMD EPYC), summing to 24 min.", "Together these used 14 vCPU-hours.", "These runs were for 6 cuts of its faces together."]}}